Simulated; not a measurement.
{"formula": "Sr2Zn3(PO4)2(TeO3)2", "space_group": "P2_1/c", "property": "electronic permittivity and Born charges", "method": {"name": "HSE06 perturbation theory, with the ions held, on the structure from r²SCAN", "program": "dft", "known_error": "In our tests of HSE06 on 19 crystals without moments, the electronic permittivity was typically 2% from the measured one, and at worst 35% too low."}, "notes": ["The indices and the reflectance, at normal incidence, hold well below the gap and above the vibrations, and the polarisability is by Clausius and Mossotti's relation. A single permittivity is a mean over directions, and the single index and the reflectance follow from the mean electronic permittivity. The principal indices are listed lowest first, and the birefringence is their spread.", "Tensors have x along a and y in the plane of a and b, and a Born tensor is that of the atom at its site's listed position, with a row for each direction of the field. An element's sites are numbered in the structure's order.", "The values leave out spin–orbit coupling.", "The remaining notes are on the crystal's structure and ground state.", "The gap in r²SCAN is typically 20 to 30% too narrow, by our tests."], "caution": "Some of these results are doubtful; see the notes after them.", "structure": {"cell": {"a": 5.232, "b": 7.83, "c": 15.321, "beta": 90.85}, "sites": [["Sr", "4e", 0.4998, 0.0487, 0.7984], ["Zn", "2a", 0, 0, 0], ["Zn", "4e", 0.0111, 0.1128, 0.3827], ["P", "4e", 0.0476, 0.2389, 0.1932], ["Te", "4e", 0.4901, 0.2284, 0.5087], ["O", "4e", 0.1147, 0.1097, 0.1216], ["O", "4e", 0.1596, 0.0842, 0.67], ["O", "4e", 0.2035, 0.1844, 0.2767], ["O", "4e", 0.2381, 0.7426, 0.2888], ["O", "4e", 0.2482, 0.7357, 0.5735], ["O", "4e", 0.2921, 0.0486, 0.4595], ["O", "4e", 0.2937, 0.1031, 0.9467]], "relaxed_in": "r²SCAN", "starting_structure": "a measured one from the Crystallography Open Database"}, "values": {"electronic_permittivity": 3.18, "refractive_index": 1.78, "principal_refractive_indices": [1.723, 1.8, 1.829], "birefringence": 0.106, "reflectance_below_the_gap": 0.079, "electronic_polarisability_Å3_per_formula_unit": 31.6, "electronic_permittivity_tensor": [[3.23, 0, -0.05], [0, 3.35, 0], [-0.05, 0, 2.98]], "born_charges_e": [{"site": "Sr", "mean": 2.55, "tensor": [[2.51, -0.08, 0.01], [-0.17, 2.52, 0], [0.05, -0.14, 2.62]]}, {"site": "Zn1", "mean": 2.44, "tensor": [[2.69, 0.13, 0.06], [0.52, 2.47, -0.16], [0.21, 0.19, 2.18]]}, {"site": "Zn2", "mean": 2.27, "tensor": [[2.47, -0.24, 0.07], [0.22, 1.97, 0.16], [-0.11, 0.18, 2.35]]}, {"site": "P", "mean": 3.45, "tensor": [[3.41, -0.16, -0.22], [0.06, 3.34, -0.11], [-0.06, 0.13, 3.6]]}, {"site": "Te", "mean": 3.54, "tensor": [[3.51, -0.33, -0.33], [-0.44, 4.6, -0.44], [-0.3, -0.33, 2.53]]}, {"site": "O1", "mean": -1.92, "tensor": [[-1.64, 0.15, 0.29], [0.02, -1.78, -0.48], [0.28, -0.62, -2.33]]}, {"site": "O2", "mean": -1.8, "tensor": [[-1.45, 0.14, -0.01], [0.17, -2.41, -0.36], [0.02, -0.31, -1.54]]}, {"site": "O3", "mean": -1.86, "tensor": [[-1.62, 0.07, -0.21], [0.03, -1.48, 0.34], [-0.27, 0.26, -2.47]]}, {"site": "O4", "mean": -1.76, "tensor": [[-2.44, -0.07, 0.27], [0, -1.38, 0.04], [0.25, 0.15, -1.47]]}, {"site": "O5", "mean": -1.83, "tensor": [[-2.39, 0.05, 1.0], [0.01, -1.45, 0], [0.47, -0.04, -1.65]]}, {"site": "O6", "mean": -1.92, "tensor": [[-1.83, 0, -0.65], [-0.11, -2.72, -0.36], [-0.46, 0.19, -1.21]]}, {"site": "O7", "mean": -1.94, "tensor": [[-1.88, -0.58, -0.25], [-0.69, -2.44, -0.67], [0.02, -0.14, -1.51]]}]}, "ground_state": {"method": "r²SCAN", "program": "dft", "energy_above_hull_meV_per_atom": 0, "magnetic_order": "none"}, "notes_on_the_results": {"notes": ["The structure's stability wasn't tested in HSE06. In r²SCAN a vibration at Γ is imaginary, at 66i cm⁻¹."]}, "run_times": {"this_property": ["HSE06 single point (46 atoms, 6 k-points): 32 s on 16 vCPUs (Intel Xeon).", "HSE06 DFPT permittivity and Born charges with their ground state (46 atoms, 6 k-points, further k-points of its own for the field's response): 3.6 min on 32 vCPUs (Intel Xeon).", "Together these used 2.1 vCPU-hours."]}}